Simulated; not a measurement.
{"formula": "Ra2LaWO6", "space_group": "R-3m", "property": "magnetic ground state among collinear orders", "method": {"name": "r²SCAN+U (U = 3 eV on W)", "program": "dft", "known_error": "On oxides and halides with a U in our tests, it told rightly whether a magnet has a net moment or is an antiferromagnet in 158 of 184, missed measured ordered moments by 0.3 μB on average, and gave an order to 10 of 11 that really have none."}, "notes": ["The moments are spins alone, and a site's is that within a sphere whose radius is about 0.4 of its atom's shortest bond. That holds only a third to three quarters of a 4d or 5d ion's spin.", "The values with spin–orbit coupling rest on a further run, with no atom moved and the spins started along c. All the others leave it out.", "Nearly all the compounds of Ra from which the hull is built are copies of like elements' compounds, so a missing competing phase is likelier than usual.", "The gap in r²SCAN+U may be too narrow, but a U on Mo or W can also open a gap in a crystal that is really a metal.", "The magnetic orders were compared without spin–orbit coupling, which is strong on W, and can change which is lowest.", "A U can give moments to a compound with one d electron that really has none, as it does the metal SrVO₃, and VO₂, whose ions really pair.", "With a U, an order of the d orbitals can distort a crystal far more than it really does."], "caution": "Some of these results are doubtful; see the notes after them.", "values": {"magnetic_order": "antiferromagnetic", "kind_of_order_is_decided_in_this_method": false, "net_moment_μB_per_formula_unit": 0.0, "site_moments_μB": {"W": [0.44, -0.44]}, "with_spin_orbit": {"sizes_of_spin_moments_μB": {"W": 0.41}}, "without_it_on_the_same_k_points": {"sizes_of_spin_moments_μB": {"W": 0.44}}, "list_of_orders": [{"order": "the ground state's order (spins opposed in 1/3 of the W–W pairs at 6.13 Å)", "energy_meV_per_magnetic_atom": -0.6}, {"order": "parallel spins", "energy_meV_per_magnetic_atom": 0}, {"order": "spins opposed in all of the W–W pairs at 6.13 Å", "energy_meV_per_magnetic_atom": 0.9}, {"order": "spins opposed in 2/3 of the W–W pairs at 6.13 Å", "energy_meV_per_magnetic_atom": 3.4}]}, "structure": {"cell": {"a": 6.209, "c": 14.913}, "sites": [["Ra", "6c", 0, 0, 0.2514], ["La", "3a", 0, 0, 0], ["W", "3b", 0, 0, 0.5], ["O", "18h", 0.1528, 0.8472, 0.5746]], "relaxed_in": "r²SCAN+U (U = 3 eV on W)", "starting_structure": "a guess, made by putting other elements into another crystal's structure, with its cell estimated from like compounds, by learned potentials and a fit to DFT's volumes"}, "ground_state": {"method": "r²SCAN+U", "program": "dft", "energy_above_hull_meV_per_atom": 8}, "notes_on_the_results": {"notes": ["By their coarse meshes of k-points, the list's energies can be several meV off.", "The crystal's relaxation began in space group Fm-3m with 10 atoms in the primitive cell, and didn't keep that symmetry.", "The lowest calculated mixture of competing phases rests on the fitted energy of W, with which that metal's compounds are usually off by 0.1 eV for each of its atoms, and seldom by over 0.3. Alloys and other metal-rich compounds of W are left out in r²SCAN+U, and one of them might lower the mixture.", "The magnetic order is undecided, since the lowest states are too close to rank with confidence. One of them has a net moment of 1.0 μB per formula unit, and the values are for another. Spins are opposed in 1/3 of the W–W pairs at 6.13 Å and in 2/3 at 6.21 Å. The spins form alternating (−1 1 1) layers, 5.1 Å apart. In the usual cubic axes of the undistorted crystal, they are (111) layers. With its spins parallel, the net moment is 1.00 μB per formula unit, which counts the spin outside the spheres too.", "This is the lowest state found from five collinear starts. The list's distances and energies, per W, are from rougher runs with fewer k-points, on the structure relaxed from parallel spins. With the full k-points, and relaxed only where that promised a gain, this state lies 0.5 meV per W below parallel spins. Relaxing this order promised next to no gain, so its structure is the one to which the parallel start relaxed. The gap depends on the order: in r²SCAN+U and on the same k-points, another state, with a net moment of 1.0 μB per formula unit, has a gap that is 0.17 eV narrower. The list leaves out the state without moments, which lies at +517.", "The electrons with a U may settle in several states, and this is the lowest that a search found in this cell. The orbitals with a U have less symmetry than the starting structure, and the atoms were free to follow. A run that starts from free atoms' orbitals, with high parallel spins, ends instead in a metal. That lies 24 meV per atom above the lowest state that a search of the orbitals finds, with both on a starting guess that a learned potential had relaxed and DFT hadn't."]}}